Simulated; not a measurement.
{"property": "XPS core-level shifts at a defect", "host": "β-Si₃N₄", "formula": "Si3N4", "space_group": "P6_3/m", "defect": "Zn on a site of Si", "symbol": "Zn_Si(-2)", "charge": -2, "series": ["Core-level shifts of the host's atoms around a guest on a site of Si in β-Si₃N₄"], "method": "Every value is calculated by DFT, and not measured, in the plane-wave PAW program VASP 6.6.1. The cell has 168 sites, on a lattice from r²SCAN in our DFT code, with one mean-value k-point, a cutoff of 410 eV, a finer grid for the density than usual and the PAW files N, Si_GW and Zn. The start is the lowest state of this charge in an earlier search of many sites, shapes and spins, in r²SCAN and HSE06. Its relaxation is in the meta-GGA r²SCAN, as a closed shell. That state's bonds, charges and core levels are used to choose at most three atoms, within 5.5 Å of the defect. On that structure, r²SCAN, the screened hybrid HSE06 and the GGA PBEsol give each one's binding energy as the difference of two total energies (ΔSCF), without and with a whole core hole. Its electron leaves the cell, the valence electrons relax, and the atoms and the other core electrons are held. The hole has no spin, and there is no spin–orbit coupling. Such an energy holds a constant of the PAW file, so only its shift is given, from a reference in the same supercell. Our own code aligns each cell with the perfect one by its far atoms' core levels, and takes out the potential of a charged defect's images, as Kumagai and Oba's point charges (Phys. Rev. B 89, 195205) in the crystal's calculated static permittivity. Bader charges are from critic2, with the smooth valence density summed in the whole density's basins, so they can differ from all-electron ones. The warm-ups start from neutral atoms' density, which in a charged cell draws a harmless warning from VASP's mixer (BRMIX).", "definitions": "A positive shift is to a higher binding energy. It's that between two peaks of one sample, with one Fermi level, in the limit of few defects. A defect that moves the Fermi level also moves all the peaks together, which isn't counted. A charged defect's own potential is counted, with no screening by free carriers or by a nearby defect of the other sign. The initial-state part is from the Kohn–Sham core level in the ground state, and the screening part is the rest, which is negative where the electrons screen the hole better than at the reference. The final state is the one that an SCF with a closed shell reached, and there are no satellites, widths or intensities. Few atoms lie beside a dilute defect, so a shift doesn't show that its peak could be seen. A small v is a vacancy.", "lab_check": "This method missed its lab check, whose mark was a mean miss of 25%. On 36 shifts of a host's atom with one or two known bonds changed, r²SCAN's mean miss was 0.63 eV, or 56% of the measured shifts' mean size (59% in HSE06 and 52% in PBEsol). Of the 34 that were measured at 0.3 eV or more, it gave 33 the right sign and 1 almost no shift, but it gave the smaller shift of Si–H in silicon the wrong sign. All are lines of O, C, Si, Ge or As, so no metal's line was checked, and none was measured at a lone defect in a bulk crystal. They are of the same bond at a surface, at an interface or in a film, where its strain, screening and charge differ. Our shift was too large in 13 of the 14 where our defect was charged (mostly O–H), and too small in 15 of the 22 where it was neutral. On 6 shifts between two forms of a guest, mostly in heavily doped or implanted samples, r²SCAN's mean miss was 2.55 eV (89%), with every sign right. Most of that miss is from two shifts in SiO₂ between forms of opposite charge, which it made about 2.5 times too large.", "known_error": "In our tests in r²SCAN, a cell about twice as large moved 35 shifts at 16 charged defects by a mean 0.02 eV (1.5% of their mean size) and at most 0.08, and 12 shifts at 6 neutral ones by a mean 0.04 eV (6%) and at most 0.15, at a deep defect in silicon. A cutoff of 600 eV with harder PAW files for the light elements moved 20 shifts by a mean 0.01 eV (0.7%). Like atoms' core levels in the perfect cells differ by up to 0.04 eV, and mostly by under 0.01, so a shift of under 0.1 eV means little. Searching 47 defects again, with three times the random moves, found a state that was over 0.1 eV lower at 5 of their 154 stable charges (3%), all in oxides.", "notes": ["Zn's own line isn't given, as this defect is the reference for Zn's other forms in this crystal.", "In our tests on a few gas molecules, the frozen core of this PAW file for Si made Si 2p shifts about 10% larger than all-electron ΔSCF's in PySCF with bonds to F or Cl, and about 20% with bonds to O."], "lines": [{"line": "N 1s", "atom": "N3", "which": "the N whose bonds the defect changes most, or one of several such, which is on or near a site of its own, 1.9 Å from the nearest part of the defect", "neighbours_in_r²SCAN": "2 Si at 1.65 Å and 1 Zn at 1.93 Å", "Bader_charge_in_r²SCAN_e": -2.19, "against": "the line of N on the same kind of site in the perfect crystal", "shift_eV": {"r²SCAN": -2.48, "HSE06": -2.52, "PBEsol": -2.35}, "shift_from_the_mean_line_of_all_its_sites_eV": {"r²SCAN": -2.38, "HSE06": -2.41, "PBEsol": -2.26}, "agreement_between_methods": "The three methods agree on the sign. They span 0.17 eV, or 7% of their mean size.", "parts_in_r²SCAN_eV": {"initial_state": -2.37, "screening": -0.11}, "alignment_and_images_included_in_r²SCAN_eV": -0.88, "reference_sites_in_r²SCAN": [{"is_this_atom's": true, "share": 0.75, "neighbours": "3 Si at 1.73 to 1.74 Å", "Bader_charge_e": -2.33, "shift_from_the_mean_eV": 0.1}, {"share": 0.25, "neighbours": "3 Si at 1.73 Å", "Bader_charge_e": -2.33, "shift_from_the_mean_eV": -0.3}]}, {"line": "Si 2p", "atom": "Si7", "which": "of the Si at and around the defect, the one with the largest initial-state shift, which is on or near a site of its own, 2.9 Å from the nearest part of the defect", "neighbours_in_r²SCAN": "4 N at 1.65 to 1.75 Å", "Bader_charge_in_r²SCAN_e": 3.11, "against": "the line of Si in the perfect crystal", "shift_eV": {"r²SCAN": -1.48, "HSE06": -1.48, "PBEsol": -1.43}, "agreement_between_methods": "The three methods agree on the sign. They span 0.05 eV, or 3% of their mean size.", "parts_in_r²SCAN_eV": {"initial_state": -1.47, "screening": -0.01}, "alignment_and_images_included_in_r²SCAN_eV": -0.86, "reference_sites_in_r²SCAN": [{"neighbours": "4 N at 1.73 to 1.74 Å", "Bader_charge_e": 3.11}]}], "structure_in_r²SCAN": {"shape": "One Zn lies on a 4-fold site of Si, with 4 N at 1.92 to 1.94 Å.", "largest_force_eV_per_Å": 0.02, "triplet_above_the_closed_shell_at_this_structure_and_k_point_eV": 5.12, "nearest_and_most_shifted_atoms": {"columns": "atom, x, y and z (Å from the defect's middle), Bader charge (e), and initial-state shift (eV; N 1s and Si 2p) from its own site in the perfect crystal, or for one of the defect's own atoms from its reference", "rows": ["Zn1 0.000 0.000 0.000 +1.17 –", "N2 0.887 -0.490 1.637 -2.19 -2.37", "N3 0.887 -0.489 -1.637 -2.19 -2.37", "N4 -1.800 -0.703 -0.002 -2.19 -2.34", "N5 -0.240 1.920 0.000 -2.20 -2.37", "Si6 -0.003 0.047 2.918 +3.11 -1.47", "Si7 -0.003 0.048 -2.918 +3.11 -1.47", "Si8 -1.860 -2.350 -0.002 +3.11 -1.41", "Si9 2.404 -1.124 -1.482 +3.11 -1.42", "Si10 2.404 -1.124 1.486 +3.11 -1.42", "Si11 -3.031 0.392 0.002 +3.11 -1.43", "N12 -0.259 -3.064 0.000 -2.33 -0.96", "Si13 -0.249 2.738 1.439 +3.11 -1.44", "Si14 -0.249 2.739 -1.438 +3.11 -1.44", "N15 3.210 -0.639 0.002 -2.34 -0.97", "N16 -1.617 -0.628 2.931 -2.33 -0.91"]}, "primitive_cell_Å": ["0.0000 0.0000 -2.9061", "3.8027 -6.5865 0.0000", "-7.6055 0.0000 0.0000"], "supercell_matrix": [[0, 2, 1], [0, 1, -1], [-4, -1, 0]], "nearest_image_Å": 13.2}, "run_times": ["r²SCAN relaxation in VASP, with core levels and a triplet's single point (168 atoms): 812 s on 16 vCPUs (Intel Xeon).", "r²SCAN relaxation of the perfect cell in VASP, with core levels (168 atoms): 312 s on 16 vCPUs (AMD EPYC).", "r²SCAN single point in VASP, and its Bader charges in critic2, 2 runs (168 atoms): 423 to 487 s each on 16 vCPUs (AMD EPYC).", "r²SCAN single points without a core hole and with each, in VASP, from a semilocal warm-up, 3 runs (168 atoms): 324 to 783 s each on 16 vCPUs (Intel Xeon).", "HSE06 single point without a core hole, in VASP, from a semilocal warm-up, 2 runs (168 atoms): 652 to 697 s each on 16 vCPUs (Intel Xeon).", "HSE06 single point with a core hole, in VASP, from a semilocal warm-up, 5 runs (168 atoms): 630 to 1,193 s each on 16 vCPUs (AMD EPYC).", "PBEsol single points without a core hole and with each, in VASP, from a semilocal warm-up, 3 runs (168 atoms): 286 to 483 s each on 16 vCPUs (AMD EPYC).", "PBEsol single point without a core hole, in VASP, from a semilocal warm-up (168 atoms): 283 s on 16 vCPUs (AMD EPYC)."]}